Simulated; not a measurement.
{"formula": "Pb3BiV3O12", "space_group": "Cc", "property": "relaxed structure and ground state", "method": {"name": "PBE", "program": "dft", "in_general": "The crystal is relaxed with density functional theory in a plane-wave PAW code, using PBE, a GGA functional, with spin. DFT starts from a learned potential's guess (PET-MAD or PET-OMat) where that lies near the starting structure, and from the starting structure too where the guess goes far. A few collinear magnetic orders are tried wherever a moment survives, and the relaxation keeps the starting symmetry unless such an order lowers it. All this is at 0 K, for perfectly ordered crystals, without zero-point energy, spin–orbit coupling, a Hubbard U or long-range dispersion forces.", "caveats": ["Spin–orbit coupling, which is left out, may narrow this gap. In our tests on 266 insulators with bismuth, pooled over methods from PBE and r²SCAN to hybrids and G₀W₀, it took 0.45 eV off the gap in the median, and up to 1.7.", "The real crystal is cubic, with Pb and Bi mixed on one site. This is an ordered model of it."]}, "values": {"volume_Å3_per_atom": 17.42, "density_g_per_cm3": 5.9, "formation_energy_eV_per_atom": -1.954, "band_gap_eV": 2.62, "least_direct_gap_eV": 2.71, "magnetic_order": "none"}, "structure": {"cell": {"a": 10.987, "b": 15.547, "c": 9.502, "beta": 125.33}, "sites": [["Pb", "4a", 0, -0.0001, 0], ["Pb", "4a", 0.0846, 0.4185, 0.3395], ["Pb", "4a", 0.0893, 0.2499, 0.673], ["Bi", "4a", 0.3408, 0.1617, 0.3395], ["V", "4a", 0.2527, 0.3721, 0.0931], ["V", "4a", 0.3148, 0.0628, 0.9633], ["V", "4a", 0.4434, 0.31, 0.7078], ["O", "4a", 0.0523, 0.1191, 0.1836], ["O", "4a", 0.0703, 0.3465, 0.9186], ["O", "4a", 0.1519, 0.08, 0.7671], ["O", "4a", 0.256, 0.3301, 0.5676], ["O", "4a", 0.2593, 0.4056, 0.2686], ["O", "4a", 0.2843, 0.0769, 0.123], ["O", "4a", 0.3133, 0.4548, 0.0302], ["O", "4a", 0.362, 0.281, 0.1499], ["O", "4a", 0.3812, 0.0416, 0.4813], ["O", "4a", 0.4449, 0.1326, 0.9882], ["O", "4a", 0.4753, 0.2069, 0.6648], ["O", "4a", 0.4907, 0.321, 0.9133]], "relaxed_in": "PBE", "starting_structure": "a calculated one from the Materials Project", "before_relaxation": {"space_group": "Cc", "cell": {"a": 11.003, "b": 15.57, "c": 9.503, "beta": 125.3}, "sites": [["Pb", "4a", 0, 0.0002, 0], ["Pb", "4a", 0.0864, 0.4191, 0.3472], ["Pb", "4a", 0.0964, 0.2487, 0.6815], ["Bi", "4a", 0.3428, 0.1626, 0.3451], ["V", "4a", 0.2538, 0.3735, 0.096], ["V", "4a", 0.3171, 0.0626, 0.9686], ["V", "4a", 0.4443, 0.3114, 0.7163], ["O", "4a", 0.055, 0.116, 0.1949], ["O", "4a", 0.0702, 0.3467, 0.9161], ["O", "4a", 0.1553, 0.0787, 0.7672], ["O", "4a", 0.2532, 0.3279, 0.5711], ["O", "4a", 0.2575, 0.405, 0.2728], ["O", "4a", 0.2792, 0.0784, 0.1244], ["O", "4a", 0.314, 0.4598, 0.0364], ["O", "4a", 0.3662, 0.2824, 0.1552], ["O", "4a", 0.3874, 0.0427, 0.491], ["O", "4a", 0.4486, 0.1339, 0.9962], ["O", "4a", 0.4806, 0.208, 0.675], ["O", "4a", 0.4862, 0.3248, 0.9222]]}}, "notes_on_the_results": {"notes": ["Relaxed Pb₃BiV₃O₁₂: space group Cc, 38 atoms in the primitive cell, 17.42 Å³ per atom, 5.90 g/cm³", "Neighbours: Pb1 has 6 O at 2.34 to 2.89 Å. Pb2 and Pb3 have 6 O (3 at 2.32 to 2.43 and 3 at 2.74 to 2.88 Å). Bi has 6 O (3 at 2.18 to 2.21 and 3 at 2.64 to 2.69 Å). V1, V2 and V3 have 4 O at 1.70 to 1.75 Å [VO₄ tetrahedron]. O1, O8 and O11 have 1 V at 1.73 to 1.74 Å, 1 Pb at 2.38 to 2.43 Å and 1 Bi at 2.64 to 2.69 Å. O2, O6 and O9 have 1 V at 1.75 Å, 1 Bi at 2.18 to 2.21 Å (V–O–Bi 142 to 144°) and 1 Pb at 2.86 to 2.89 Å. O3, O4, O5, O7, O10 and O12 have 1 V at 1.70 to 1.71 Å and 2 Pb (1 at 2.32 to 2.42 and 1 at 2.70 to 2.89 Å). The shortest Bi–V distance is 3.74 Å and Pb–V 3.76 Å.", "Formation energy: −1.954 eV per atom, from fcc Pb (space group Fm-3m), rhombohedral Bi (space group R-3m), bcc V (space group Im-3m) and O₂ molecules.", "Magnetism: no moments survive from a start with parallel spins.", "Band gap (PBE): 2.62 eV, indirect, from the zone-boundary point k = (1, 0, −0.5) to the zone-boundary point k = (0.5, 0.5, 0). The least direct gap is 2.71 eV, at a point near k = (0, 1, 0.41). Spin–orbit coupling, which is left out, may narrow this gap. In our tests on 266 insulators with bismuth, pooled over methods from PBE and r²SCAN to hybrids and G₀W₀, it took 0.45 eV off the gap in the median, and up to 1.7. Here k is in the reciprocal axes of the conventional cell."]}, "run_times": {"this_calculation": ["The learned potential PET-OMat, first guess at the structure, which DFT may not use (38 atoms): 11 s on 4 vCPUs (AMD EPYC).", "PBE single point, 2 runs (38 atoms): 19 s (60 k-points) and 20 s (3×3×3 k-mesh, spin-polarised) on 16 vCPUs (AMD EPYC).", "PBE relaxation (38 atoms, 3×3×3 k-mesh, 7 steps): 23 s on 16 vCPUs (AMD EPYC).", "PBE single point with band energies, 3 runs (38 atoms, 3×3×3 k-mesh): from 16 s (bands at 15 k-points) to 42 s (bands at 62 k-points) on 16 vCPUs (AMD EPYC), summing to 88 s.", "Together these used 41 vCPU-minutes."]}}